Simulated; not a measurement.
{"formula": "TmMnGe", "space_group": "P-62m", "property": "Bader charges", "method": {"name": "r²SCAN, with Bader's analysis of the density", "program": "our DFT code", "known_error": "In our tests on ten compounds of lanthanides with 4f in the core, our DFT code's charge on the lanthanide was 0.03 to 0.08 e higher than VASP's, and no other element's differed by more."}, "notes": ["Sites are numbered by element in the order of the structure's list, and are given only where an element's atoms differ by 0.05 e or more.", "A Bader charge is not an oxidation state: in a salt it's usually smaller, and in an alloy it also counts how the atoms share the space.", "Our own script averages the atoms' charges, and gives any maximum of the density on a bond between two like atoms of a non-metal or metalloid to those atoms.", "Electrons between the atoms, as in an electride, count as an atom's unless the density has a maximum there.", "The remaining notes are on the crystal's structure and ground state.", "A real form can lie above another if it is made at high pressure or temperature. DFT can also misrank two forms, as r²SCAN puts rutile above anatase, and hcp Co above bcc.", "Tm is calculated as trivalent, with its 4f electrons held in the core, so their moment and levels are left out. Its PAW file is pslibrary's, regenerated with an added f projector that was set by agreement with VASP.", "r²SCAN can give a metal moments that are too large, or that the real one lacks, and can choose the wrong order.", "r²SCAN's large moments on Mn made several metals' volumes over 5% too large in our tests."], "caution": "The crystal's structure or ground state is in some doubt; see the notes after the results.", "values": {"mean_charges_e": {"Tm": 1.5, "Mn": 0.19, "Ge": -1.69}, "charges_of_unlike_sites_e": {"Ge1": -1.51, "Ge2": -1.78}, "mean_basin_volumes_Å3": {"Tm": 16.0, "Mn": 16.1, "Ge": 25.1}}, "structure": {"cell": {"a": 6.958, "c": 4.096}, "sites": [["Tm", "3f", 0.416, 0, 0], ["Mn", "3g", 0.7626, 0, 0.5], ["Ge", "1a", 0, 0, 0], ["Ge", "2d", "1/3", "2/3", 0.5]], "relaxed_in": "r²SCAN", "starting_structure": "a measured one from the Crystallography Open Database"}, "ground_state": {"method": "r²SCAN", "program": "our DFT code", "energy_above_hull_meV_per_atom": 13, "magnetic_order_without_4f_moments": "antiferromagnetic"}, "notes_on_the_results": {"notes": ["The remaining notes are on the crystal's structure and ground state.", "The crystal lies 13 meV per atom above another structure of this formula, a measured one (COD 1533959) in space group Pnma.", "In its magnetic order, a distortion strains the crystal by up to 1.4% and shifts atoms by up to 0.04 Å, which is averaged out in the structure that is given."]}, "run_times": {"this_property": ["Our DFT code, r²SCAN single point with Bader charges (18 atoms, 288 k-points, spin-polarised): 2.2 min on 16 vCPUs (AMD EPYC)."]}}